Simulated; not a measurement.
{"material": "amorphous Ga₀.₉Zr₀.₁O₁.₅₅ on GaN", "family": "amorphous insulators on GaN and silicon carbide", "design": {"channel": "GaN", "host": "Ga", "guest": "Zr", "share": 0.1, "nitrogen": 0}, "what": "one periodic stack of amorphous Ga₀.₉Zr₀.₁O₁.₅₅ and GaN(0001), with two interfaces", "formula": "Ga164Zr5H18N120O85", "method": "Quenched from the melt with the learned potential PET-MAD, and partly relaxed in r²SCAN with the channel's inner planes held. The barriers use this stack's line-up, HSE06 edges for the channel, and dielectric-dependent PBE0 edges for the vibrating glass. The channel is two mirrored halves, whose backs are capped with hydrogen and face each other across a gap.", "check_against_measurements": {"summary": "Barriers for holes were compared with 18 photoemission values from three groups, mostly of simple oxides on GaN. A change of insulator within one group's values was 0.63 eV off, against 1.03 eV for predicting no change, but among the metal oxides alone it was hardly better than predicting no change. Barriers for electrons failed the same check (1.6 eV off, no better than no change), and oxynitrides, the interface's own dipole and the other properties are unchecked.", "properties": {"barrier for holes": {"bar": "missed, with an error in a change of 0.63 eV, where 0.5 was allowed and predicting no change gives 1.03", "least_change_taken_as_resolved": "0.65 eV"}}, "failed": {"barrier for electrons": "an error in a change of 1.63 eV, against a bar of 0.50 and 1.60 for predicting no change"}}, "known_limit": "Against 12 measured cases on GaN and SiC, ten of this method's conduction edges were within about 0.8 eV, as often high as low. MgO's was about 3 eV too low, and that of an oxide of Al and Ti 1.5 eV too high. So a change in the barrier for electrons between insulators was no better than predicting none.", "caveats": ["By our own rule, a cell is partly crystallised if its cations' strongest Bragg peak is over half a perfect crystal's. Glassy ones have 0.15 to 0.4 of it, and some lie between.", "The hybrid's gaps of these glasses can miss those of real films by about 2 eV either way. Silica's is 9.9 eV against a measured 8.9 (Afanas'ev and Stesmans, 2000), and MgO's barriers on GaN are 2.3 eV for holes and 0.1 for electrons, against a measured 1.2 and 2.8 (Supardan and colleagues, 2019)."], "against_photoemission": "This very pair wasn't compared. In the check's Ga₂O₃ on GaN, the insulator's conduction edge over the channel's valence edge is 0.38 eV below one group's measured value, and the barrier for holes is within 0.1 eV of one group's measured value. This design may miss by another amount.", "quench_ps": 13.8, "partly_crystallised": false, "strongest_bragg_peak_of_the_cations": 0.24, "barriers_ev": {"electrons": 0.769, "holes": 1.0}, "r2scan_gap_at_one_k_point_ev": 1.846, "largest_force_left_ev_angstrom": 0.063, "structure_from_learned_potential": {"lattice_angstrom": [[9.567, 5.524, 0.0], [-9.567, 5.524, 0.0], [0.0, 0.0, 48.206]], "sites_fractional": [["Ga", 0.0061, 0.4974, 0.5825], ["Ga", 0.1644, 0.8333, 0.5814], ["Ga", 0.9988, 0.9978, 0.5824], ["Ga", 0.1704, 0.3297, 0.5818], ["Ga", 0.3355, 0.6646, 0.5795], ["Ga", 0.3355, 0.1681, 0.5808], ["Ga", 0.5033, 0.4983, 0.5842], ["Ga", 0.6698, 0.8352, 0.5807], ["Ga", 0.4996, 0.9988, 0.5804], ["Ga", 0.6711, 0.3347, 0.5829], ["Ga", 0.8371, 0.6628, 0.5807], ["Ga", 0.8345, 0.1643, 0.581], ["N", 0.1679, 0.6674, 0.569], ["N", 0.3327, 0.9991, 0.5683], ["N", 0.1656, 0.1617, 0.5687], ["N", 0.3386, 0.4983, 0.5684], ["N", 0.5017, 0.8329, 0.5678], ["N", 0.5042, 0.3345, 0.569], ["N", 0.6683, 0.6655, 0.5697], ["N", 0.8356, 0.9997, 0.568], ["N", 0.6668, 0.1652, 0.5687], ["N", 0.84, 0.4985, 0.5682], ["N", 0.9992, 0.833, 0.5682], ["N", 0.0036, 0.3304, 0.5683], ["Ga", 0.166, 0.6665, 0.5282], ["Ga", 0.3331, 0.9999, 0.5279], ["Ga", 0.1661, 0.1659, 0.5282], ["Ga", 0.3345, 0.4992, 0.5282], ["Ga", 0.5004, 0.8335, 0.5276], ["Ga", 0.5012, 0.3342, 0.5285], ["Ga", 0.6663, 0.6659, 0.5286], ["Ga", 0.8341, 0.0003, 0.5278], ["Ga", 0.6669, 0.1671, 0.5282], ["Ga", 0.8344, 0.4994, 0.5281], ["Ga", 0.9998, 0.8337, 0.528], ["Ga", 0.0007, 0.3332, 0.5282], ["N", 0.0, 0.5, 0.5149], ["N", 0.1667, 0.8333, 0.5149], ["N", 0.0, 0.0, 0.5149], ["N", 0.1667, 0.3333, 0.5149], ["N", 0.3333, 0.6667, 0.5149], ["N", 0.3333, 0.1667, 0.5149], ["N", 0.5, 0.5, 0.5149], ["N", 0.6667, 0.8333, 0.5149], ["N", 0.5, 0.0, 0.5149], ["N", 0.6667, 0.3333, 0.5149], ["N", 0.8333, 0.6667, 0.5149], ["N", 0.8333, 0.1667, 0.5149], ["Ga", 0.0, 0.5, 0.4743], ["Ga", 0.1667, 0.8333, 0.4743], ["Ga", 0.0, 0.0, 0.4743], ["Ga", 0.1667, 0.3333, 0.4743], ["Ga", 0.3333, 0.6667, 0.4743], ["Ga", 0.3333, 0.1667, 0.4743], ["Ga", 0.5, 0.5, 0.4743], ["Ga", 0.6667, 0.8333, 0.4743], ["Ga", 0.5, 0.0, 0.4743], ["Ga", 0.6667, 0.3333, 0.4743], ["Ga", 0.8333, 0.6667, 0.4743], ["Ga", 0.8333, 0.1667, 0.4743], ["N", 0.1667, 0.6667, 0.461], ["N", 0.3333, 1.0, 0.461], ["N", 0.1667, 0.1667, 0.461], ["N", 0.3333, 0.5, 0.461], ["N", 0.5, 0.8333, 0.461], ["N", 0.5, 0.3333, 0.461], ["N", 0.6667, 0.6667, 0.461], ["N", 0.8333, 1.0, 0.461], ["N", 0.6667, 0.1667, 0.461], ["N", 0.8333, 0.5, 0.461], ["N", 0.0, 0.8333, 0.461], ["N", 1.0, 0.3333, 0.461], ["Ga", 0.1667, 0.6667, 0.4204], ["Ga", 0.3333, 1.0, 0.4204], ["Ga", 0.1667, 0.1667, 0.4204], ["Ga", 0.3333, 0.5, 0.4204], ["Ga", 0.5, 0.8333, 0.4204], ["Ga", 0.5, 0.3333, 0.4204], ["Ga", 0.6667, 0.6667, 0.4204], ["Ga", 0.8333, 1.0, 0.4204], ["Ga", 0.6667, 0.1667, 0.4204], ["Ga", 0.8333, 0.5, 0.4204], ["Ga", 0.0, 0.8333, 0.4204], ["Ga", 1.0, 0.3333, 0.4204], ["N", 0.0, 0.5, 0.4071], ["N", 0.1667, 0.8333, 0.4071], ["N", 0.0, 0.0, 0.4071], ["N", 0.1667, 0.3333, 0.4071], ["N", 0.3333, 0.6667, 0.4071], ["N", 0.3333, 0.1667, 0.4071], ["N", 0.5, 0.5, 0.4071], ["N", 0.6667, 0.8333, 0.4071], ["N", 0.5, 0.0, 0.4071], ["N", 0.6667, 0.3333, 0.4071], ["N", 0.8333, 0.6667, 0.4071], ["N", 0.8333, 0.1667, 0.4071], ["Ga", 0.0, 0.5, 0.3665], ["Ga", 0.1667, 0.8333, 0.3665], ["Ga", 0.0, 0.0, 0.3665], ["Ga", 0.1667, 0.3333, 0.3665], ["Ga", 0.3333, 0.6667, 0.3665], ["Ga", 0.3333, 0.1667, 0.3665], ["Ga", 0.5, 0.5, 0.3665], ["Ga", 0.6667, 0.8333, 0.3665], ["Ga", 0.5, 0.0, 0.3665], ["Ga", 0.6667, 0.3333, 0.3665], ["Ga", 0.8333, 0.6667, 0.3665], ["Ga", 0.8333, 0.1667, 0.3665], ["N", 0.1667, 0.6667, 0.3532], ["N", 0.3333, 1.0, 0.3532], ["N", 0.1667, 0.1667, 0.3532], ["N", 0.3333, 0.5, 0.3532], ["N", 0.5, 0.8333, 0.3532], ["N", 0.5, 0.3333, 0.3532], ["N", 0.6667, 0.6667, 0.3532], ["N", 0.8333, 1.0, 0.3532], ["N", 0.6667, 0.1667, 0.3532], ["N", 0.8333, 0.5, 0.3532], ["N", 0.0, 0.8333, 0.3532], ["N", 1.0, 0.3333, 0.3532], ["H", 0.3333, 1.0, 0.3321], ["H", 0.1667, 0.1667, 0.3321], ["H", 0.3333, 0.5, 0.3321], ["H", 0.5, 0.8333, 0.3321], ["H", 0.6667, 0.6667, 0.3321], ["H", 0.6667, 0.1667, 0.3321], ["H", 0.8333, 0.5, 0.3321], ["H", 0.0, 0.8333, 0.3321], ["H", 1.0, 0.3333, 0.3321], ["Ga", 0.0003, 0.4944, 0.0003], ["Ga", 0.1652, 0.8306, 0.0008], ["Ga", 0.0025, 0.0016, 0.9994], ["Ga", 0.1667, 0.3316, 0.9997], ["Ga", 0.335, 0.6659, 0.0064], ["Ga", 0.3301, 0.1614, 0.9992], ["Ga", 0.5052, 0.4996, 0.9989], ["Ga", 0.6753, 0.8349, 0.9978], ["Ga", 0.4998, 0.0014, 0.9984], ["Ga", 0.6659, 0.3291, 0.0003], ["Ga", 0.8368, 0.6655, 0.0001], ["Ga", 0.8329, 0.1651, 0.0023], ["N", 0.1663, 0.6637, 0.0139], ["N", 0.3327, 0.9956, 0.0133], ["N", 0.1686, 0.1677, 0.0136], ["N", 0.3363, 0.499, 0.0127], ["N", 0.503, 0.8346, 0.0117], ["N", 0.4976, 0.3283, 0.0129], ["N", 0.6707, 0.6674, 0.0131], ["N", 0.8364, 0.0006, 0.0142], ["N", 0.6641, 0.163, 0.0138], ["N", 0.8346, 0.4965, 0.0136], ["N", 0.0008, 0.8332, 0.0131], ["N", 0.0018, 0.3321, 0.0141], ["Ga", 0.1652, 0.6663, 0.0547], ["Ga", 0.3337, 0.0001, 0.0536], ["Ga", 0.1668, 0.1663, 0.0536], ["Ga", 0.3339, 0.4978, 0.0542], ["Ga", 0.503, 0.836, 0.0537], ["Ga", 0.4993, 0.3322, 0.0533], ["Ga", 0.6674, 0.6671, 0.0533], ["Ga", 0.8341, 0.9997, 0.0539], ["Ga", 0.6662, 0.1664, 0.054], ["Ga", 0.8332, 0.4994, 0.0538], ["Ga", 0.9996, 0.8337, 0.0537], ["Ga", 0.0005, 0.3332, 0.0542], ["N", 0.0, 0.5, 0.0672], ["N", 0.1667, 0.8333, 0.0672], ["N", 0.0, 0.0, 0.0672], ["N", 0.1667, 0.3333, 0.0672], ["N", 0.3333, 0.6667, 0.0672], ["N", 0.3333, 0.1667, 0.0672], ["N", 0.5, 0.5, 0.0672], ["N", 0.6667, 0.8333, 0.0672], ["N", 0.5, 0.0, 0.0672], ["N", 0.6667, 0.3333, 0.0672], ["N", 0.8333, 0.6667, 0.0672], ["N", 0.8333, 0.1667, 0.0672], ["Ga", 0.0, 0.5, 0.1078], ["Ga", 0.1667, 0.8333, 0.1078], ["Ga", 0.0, 0.0, 0.1078], ["Ga", 0.1667, 0.3333, 0.1078], ["Ga", 0.3333, 0.6667, 0.1078], ["Ga", 0.3333, 0.1667, 0.1078], ["Ga", 0.5, 0.5, 0.1078], ["Ga", 0.6667, 0.8333, 0.1078], ["Ga", 0.5, 0.0, 0.1078], ["Ga", 0.6667, 0.3333, 0.1078], ["Ga", 0.8333, 0.6667, 0.1078], ["Ga", 0.8333, 0.1667, 0.1078], ["N", 0.1667, 0.6667, 0.121], ["N", 0.3333, 1.0, 0.121], ["N", 0.1667, 0.1667, 0.121], ["N", 0.3333, 0.5, 0.121], ["N", 0.5, 0.8333, 0.121], ["N", 0.5, 0.3333, 0.121], ["N", 0.6667, 0.6667, 0.121], ["N", 0.8333, 1.0, 0.121], ["N", 0.6667, 0.1667, 0.121], ["N", 0.8333, 0.5, 0.121], ["N", 0.0, 0.8333, 0.121], ["N", 1.0, 0.3333, 0.121], ["Ga", 0.1667, 0.6667, 0.1616], ["Ga", 0.3333, 1.0, 0.1616], ["Ga", 0.1667, 0.1667, 0.1616], ["Ga", 0.3333, 0.5, 0.1616], ["Ga", 0.5, 0.8333, 0.1616], ["Ga", 0.5, 0.3333, 0.1616], ["Ga", 0.6667, 0.6667, 0.1616], ["Ga", 0.8333, 1.0, 0.1616], ["Ga", 0.6667, 0.1667, 0.1616], ["Ga", 0.8333, 0.5, 0.1616], ["Ga", 0.0, 0.8333, 0.1616], ["Ga", 1.0, 0.3333, 0.1616], ["N", 0.0, 0.5, 0.1749], ["N", 0.1667, 0.8333, 0.1749], ["N", 0.0, 0.0, 0.1749], ["N", 0.1667, 0.3333, 0.1749], ["N", 0.3333, 0.6667, 0.1749], ["N", 0.3333, 0.1667, 0.1749], ["N", 0.5, 0.5, 0.1749], ["N", 0.6667, 0.8333, 0.1749], ["N", 0.5, 0.0, 0.1749], ["N", 0.6667, 0.3333, 0.1749], ["N", 0.8333, 0.6667, 0.1749], ["N", 0.8333, 0.1667, 0.1749], ["Ga", 0.0, 0.5, 0.2155], ["Ga", 0.1667, 0.8333, 0.2155], ["Ga", 0.0, 0.0, 0.2155], ["Ga", 0.1667, 0.3333, 0.2155], ["Ga", 0.3333, 0.6667, 0.2155], ["Ga", 0.3333, 0.1667, 0.2155], ["Ga", 0.5, 0.5, 0.2155], ["Ga", 0.6667, 0.8333, 0.2155], ["Ga", 0.5, 0.0, 0.2155], ["Ga", 0.6667, 0.3333, 0.2155], ["Ga", 0.8333, 0.6667, 0.2155], ["Ga", 0.8333, 0.1667, 0.2155], ["N", 0.1667, 0.6667, 0.2288], ["N", 0.3333, 1.0, 0.2288], ["N", 0.1667, 0.1667, 0.2288], ["N", 0.3333, 0.5, 0.2288], ["N", 0.5, 0.8333, 0.2288], ["N", 0.5, 0.3333, 0.2288], ["N", 0.6667, 0.6667, 0.2288], ["N", 0.8333, 1.0, 0.2288], ["N", 0.6667, 0.1667, 0.2288], ["N", 0.8333, 0.5, 0.2288], ["N", 0.0, 0.8333, 0.2288], ["N", 1.0, 0.3333, 0.2288], ["H", 0.3333, 1.0, 0.2499], ["H", 0.1667, 0.1667, 0.2499], ["H", 0.3333, 0.5, 0.2499], ["H", 0.5, 0.8333, 0.2499], ["H", 0.6667, 0.6667, 0.2499], ["H", 0.6667, 0.1667, 0.2499], ["H", 0.8333, 0.5, 0.2499], ["H", 0.0, 0.8333, 0.2499], ["H", 1.0, 0.3333, 0.2499], ["O", 0.7177, 0.5714, 0.8568], ["O", 0.1562, 0.33, 0.9617], ["O", 0.8044, 0.9147, 0.7638], ["O", 0.2809, 0.1145, 0.9625], ["O", 0.4931, 0.7286, 0.7649], ["O", 0.3303, 0.4501, 0.663], ["O", 0.8003, 0.0805, 0.8127], ["Ga", 0.6925, 0.5865, 0.6418], ["Ga", 0.655, 0.0647, 0.8389], ["O", 0.4833, 0.2706, 0.6661], ["Ga", 0.6271, 0.6057, 0.8279], ["O", 0.8347, 0.2095, 0.7218], ["Ga", 0.6688, 0.8907, 0.8944], ["O", 0.9262, 0.4959, 0.8512], ["O", 0.3218, 0.9504, 0.6695], ["O", 0.7087, 0.3551, 0.6196], ["Ga", 0.3325, 0.322, 0.8842], ["O", 0.4513, 0.7778, 0.669], ["O", 0.3745, 0.6183, 0.7188], ["Ga", 0.3591, 0.9214, 0.8243], ["Ga", 0.5454, 0.0872, 0.741], ["Ga", 0.2921, 0.4233, 0.8246], ["Ga", 0.3229, 0.0025, 0.6333], ["Ga", 0.8369, 0.9524, 0.8361], ["O", 0.6643, 0.867, 0.6186], ["O", 0.853, 0.66, 0.619], ["O", 0.5486, 0.4861, 0.7471], ["Ga", 0.2138, 0.4947, 0.6366], ["O", 0.2818, 0.01, 0.8064], ["O", 0.243, 0.0277, 0.7206], ["O", 0.8719, 0.3962, 0.7954], ["O", 0.7985, 0.3099, 0.6698], ["O", 0.5213, 0.9178, 0.7218], ["O", 0.2312, 0.153, 0.6711], ["Ga", 0.4951, 0.8271, 0.6327], ["Ga", 0.3076, 0.9788, 0.9458], ["Ga", 0.1508, 0.1738, 0.9411], ["Ga", 0.4885, 0.3756, 0.7782], ["Ga", 0.0646, 0.4684, 0.7858], ["O", 0.9152, 0.6697, 0.8077], ["O", 0.4895, 0.029, 0.9603], ["O", 0.9887, 0.1693, 0.9239], ["Zr", 0.063, 0.8599, 0.8112], ["O", 0.1578, 0.4889, 0.8185], ["O", 0.3284, 0.3577, 0.794], ["Ga", 0.8228, 0.1709, 0.6858], ["Ga", 0.8428, 0.0193, 0.9451], ["O", 0.7031, 0.5012, 0.912], ["Ga", 0.0996, 0.1646, 0.6901], ["O", 0.6108, 0.2291, 0.8995], ["O", 0.1632, 0.8084, 0.9623], ["O", 0.2111, 0.3422, 0.6189], ["O", 0.9631, 0.1537, 0.6668], ["Ga", 0.3516, 0.8387, 0.8866], ["Ga", 0.8117, 0.7218, 0.6923], ["Ga", 0.8299, 0.0078, 0.64], ["O", 0.6653, 0.0876, 0.7684], ["O", 0.5529, 0.1897, 0.7091], ["O", 0.0018, 0.017, 0.9616], ["O", 0.2417, 0.3948, 0.8622], ["Zr", 0.8356, 0.4531, 0.891], ["O", 0.6695, 0.3309, 0.9616], ["O", 0.3402, 0.1651, 0.6192], ["O", 0.092, 0.9475, 0.7708], ["Ga", 0.2901, 0.0459, 0.7671], ["O", 0.7775, 0.7741, 0.6573], ["Ga", 0.0143, 0.6492, 0.9455], ["O", 0.3437, 0.6632, 0.618], ["O", 0.6642, 0.232, 0.8424], ["O", 0.705, 0.9966, 0.6701], ["Ga", 0.952, 0.9251, 0.7468], ["O", 0.663, 0.7456, 0.71], ["Ga", 0.2632, 0.4938, 0.6932], ["O", 0.5291, 0.5056, 0.9621], ["O", 0.0001, 0.9616, 0.835], ["Ga", 0.3574, 0.3131, 0.6446], ["Ga", 0.3691, 0.1228, 0.6916], ["Ga", 0.5123, 0.1882, 0.8662], ["O", 0.8295, 0.1802, 0.9641], ["O", 0.834, 0.163, 0.6196], ["O", 0.8652, 0.3331, 0.9182], ["O", 0.0078, 0.0771, 0.7235], ["O", 0.4822, 0.7808, 0.8882], ["O", 0.0127, 0.8022, 0.6743], ["Ga", 0.656, 0.6089, 0.8902], ["Ga", 0.2804, 0.7639, 0.6772], ["O", 0.755, 0.7921, 0.8975], ["Ga", 0.112, 0.8536, 0.7073], ["O", 0.4589, 0.2058, 0.7635], ["O", 0.4318, 0.9887, 0.8601], ["O", 0.0265, 0.4981, 0.9619], ["O", 0.9882, 0.6142, 0.9088], ["Ga", 0.8211, 0.215, 0.7864], ["O", 0.461, 0.9666, 0.6187], ["O", 0.2418, 0.6513, 0.8727], ["O", 0.2692, 0.2084, 0.913], ["O", 0.6995, 0.0227, 0.9201], ["O", 0.2994, 0.9197, 0.9114], ["O", 0.8524, 0.6374, 0.9621], ["O", 0.1796, 0.5713, 0.6695], ["O", 0.5202, 0.923, 0.8154], ["O", 0.702, 0.8635, 0.9615], ["Ga", 0.8055, 0.4881, 0.8199], ["O", 0.1645, 0.6152, 0.7644], ["O", 0.4642, 0.5178, 0.8937], ["O", 0.706, 0.7948, 0.8164], ["O", 0.525, 0.485, 0.623], ["O", 0.1791, 0.7694, 0.8292], ["O", 0.7232, 0.5314, 0.6777], ["O", 0.0034, 0.2868, 0.7714], ["Ga", 0.5331, 0.6292, 0.7372], ["Zr", 0.3297, 0.7503, 0.7443], ["Ga", 0.6541, 0.3385, 0.6825], ["Ga", 0.9775, 0.8268, 0.638], ["Ga", 0.9937, 0.3218, 0.9436], ["Ga", 0.597, 0.8586, 0.6953], ["O", 0.2046, 0.7526, 0.7115], ["O", 0.7412, 0.9955, 0.8619], ["Ga", 0.3807, 0.5946, 0.8719], ["Ga", 0.6738, 0.4953, 0.9491], ["O", 0.456, 0.5919, 0.8357], ["O", 0.9639, 0.9744, 0.6211], ["Zr", 0.6465, 0.8908, 0.7851], ["O", 0.0285, 0.4686, 0.6204], ["O", 0.3739, 0.9386, 0.7586], ["O", 0.9329, 0.7822, 0.7238], ["O", 0.4154, 0.2699, 0.8582], ["Ga", 0.1171, 0.5921, 0.844], ["Ga", 0.9969, 0.2338, 0.7355], ["O", 0.633, 0.4686, 0.8058], ["Ga", 0.8498, 0.3329, 0.6327], ["O", 0.1515, 0.8599, 0.6197], ["O", 0.1431, 0.3304, 0.7103], ["Zr", 0.6643, 0.1735, 0.934]]}, "structure_after_r2scan": {"lattice_angstrom": [[9.567, 5.524, 0.0], [-9.567, 5.524, 0.0], [0.0, 0.0, 48.206]], "sites_fractional": [["Ga", 0.0037, 0.499, 0.5823], ["Ga", 0.1639, 0.8357, 0.5813], ["Ga", 0.9962, 0.0001, 0.5826], ["Ga", 0.1687, 0.3329, 0.5824], ["Ga", 0.3337, 0.6668, 0.5796], ["Ga", 0.3333, 0.1717, 0.581], ["Ga", 0.5018, 0.5017, 0.5843], ["Ga", 0.6664, 0.8371, 0.5805], ["Ga", 0.4983, 0.0018, 0.5803], ["Ga", 0.6687, 0.336, 0.5825], ["Ga", 0.8345, 0.6654, 0.5814], ["Ga", 0.833, 0.1657, 0.5818], ["N", 0.1659, 0.6692, 0.5689], ["N", 0.3313, 0.0025, 0.5683], ["N", 0.1633, 0.1648, 0.5689], ["N", 0.3368, 0.5005, 0.5685], ["N", 0.4989, 0.8351, 0.5676], ["N", 0.5023, 0.3373, 0.5691], ["N", 0.6669, 0.6681, 0.5697], ["N", 0.8335, 0.0014, 0.5681], ["N", 0.6662, 0.1671, 0.5686], ["N", 0.8385, 0.502, 0.5685], ["N", 0.9978, 0.8348, 0.5685], ["N", 0.0018, 0.3321, 0.5685], ["Ga", 0.1658, 0.6667, 0.5282], ["Ga", 0.333, 0.0004, 0.5279], ["Ga", 0.1657, 0.1664, 0.5284], ["Ga", 0.3343, 0.4994, 0.5283], ["Ga", 0.5, 0.8338, 0.5275], ["Ga", 0.5009, 0.3345, 0.5286], ["Ga", 0.6661, 0.6661, 0.5286], ["Ga", 0.8339, 0.0007, 0.5279], ["Ga", 0.667, 0.1672, 0.5282], ["Ga", 0.8344, 0.5002, 0.5283], ["Ga", 0.9994, 0.8337, 0.5282], ["Ga", 0.0005, 0.3331, 0.5283], ["N", 0.0, 0.5, 0.5149], ["N", 0.1667, 0.8333, 0.5149], ["N", 0.0, 0.0, 0.5149], ["N", 0.1667, 0.3333, 0.5149], ["N", 0.3333, 0.6667, 0.5149], ["N", 0.3333, 0.1667, 0.5149], ["N", 0.5, 0.5, 0.5149], ["N", 0.6667, 0.8333, 0.5149], ["N", 0.5, 0.0, 0.5149], ["N", 0.6667, 0.3333, 0.5149], ["N", 0.8333, 0.6667, 0.5149], ["N", 0.8333, 0.1667, 0.5149], ["Ga", 0.0, 0.5, 0.4743], ["Ga", 0.1667, 0.8333, 0.4743], ["Ga", 0.0, 0.0, 0.4743], ["Ga", 0.1667, 0.3333, 0.4743], ["Ga", 0.3333, 0.6667, 0.4743], ["Ga", 0.3333, 0.1667, 0.4743], ["Ga", 0.5, 0.5, 0.4743], ["Ga", 0.6667, 0.8333, 0.4743], ["Ga", 0.5, 0.0, 0.4743], ["Ga", 0.6667, 0.3333, 0.4743], ["Ga", 0.8333, 0.6667, 0.4743], ["Ga", 0.8333, 0.1667, 0.4743], ["N", 0.1667, 0.6667, 0.461], ["N", 0.3333, 1.0, 0.461], ["N", 0.1667, 0.1667, 0.461], ["N", 0.3333, 0.5, 0.461], ["N", 0.5, 0.8333, 0.461], ["N", 0.5, 0.3333, 0.461], ["N", 0.6667, 0.6667, 0.461], ["N", 0.8333, 1.0, 0.461], ["N", 0.6667, 0.1667, 0.461], ["N", 0.8333, 0.5, 0.461], ["N", 0.0, 0.8333, 0.461], ["N", 1.0, 0.3333, 0.461], ["Ga", 0.1667, 0.6667, 0.4204], ["Ga", 0.3333, 1.0, 0.4204], ["Ga", 0.1667, 0.1667, 0.4204], ["Ga", 0.3333, 0.5, 0.4204], ["Ga", 0.5, 0.8333, 0.4204], ["Ga", 0.5, 0.3333, 0.4204], ["Ga", 0.6667, 0.6667, 0.4204], ["Ga", 0.8333, 1.0, 0.4204], ["Ga", 0.6667, 0.1667, 0.4204], ["Ga", 0.8333, 0.5, 0.4204], ["Ga", 0.0, 0.8333, 0.4204], ["Ga", 1.0, 0.3333, 0.4204], ["N", 0.0, 0.5, 0.4071], ["N", 0.1667, 0.8333, 0.4071], ["N", 0.0, 0.0, 0.4071], ["N", 0.1667, 0.3333, 0.4071], ["N", 0.3333, 0.6667, 0.4071], ["N", 0.3333, 0.1667, 0.4071], ["N", 0.5, 0.5, 0.4071], ["N", 0.6667, 0.8333, 0.4071], ["N", 0.5, 0.0, 0.4071], ["N", 0.6667, 0.3333, 0.4071], ["N", 0.8333, 0.6667, 0.4071], ["N", 0.8333, 0.1667, 0.4071], ["Ga", 0.0, 0.5, 0.3665], ["Ga", 0.1667, 0.8333, 0.3665], ["Ga", 0.0, 0.0, 0.3665], ["Ga", 0.1667, 0.3333, 0.3665], ["Ga", 0.3333, 0.6667, 0.3665], ["Ga", 0.3333, 0.1667, 0.3665], ["Ga", 0.5, 0.5, 0.3665], ["Ga", 0.6667, 0.8333, 0.3665], ["Ga", 0.5, 0.0, 0.3665], ["Ga", 0.6667, 0.3333, 0.3665], ["Ga", 0.8333, 0.6667, 0.3665], ["Ga", 0.8333, 0.1667, 0.3665], ["N", 0.1667, 0.6667, 0.3532], ["N", 0.3333, 1.0, 0.3532], ["N", 0.1667, 0.1667, 0.3532], ["N", 0.3333, 0.5, 0.3532], ["N", 0.5, 0.8333, 0.3532], ["N", 0.5, 0.3333, 0.3532], ["N", 0.6667, 0.6667, 0.3532], ["N", 0.8333, 1.0, 0.3532], ["N", 0.6667, 0.1667, 0.3532], ["N", 0.8333, 0.5, 0.3532], ["N", 0.0, 0.8333, 0.3532], ["N", 1.0, 0.3333, 0.3532], ["H", 0.3333, 1.0, 0.3321], ["H", 0.1667, 0.1667, 0.3321], ["H", 0.3333, 0.5, 0.3321], ["H", 0.5, 0.8333, 0.3321], ["H", 0.6667, 0.6667, 0.3321], ["H", 0.6667, 0.1667, 0.3321], ["H", 0.8333, 0.5, 0.3321], ["H", 0.0, 0.8333, 0.3321], ["H", 1.0, 0.3333, 0.3321], ["Ga", 0.9994, 0.4945, 0.0001], ["Ga", 0.1633, 0.8297, 0.0009], ["Ga", 0.0015, 0.002, 0.9994], ["Ga", 0.1654, 0.3319, 0.9997], ["Ga", 0.3345, 0.6661, 0.0061], ["Ga", 0.3289, 0.1626, 0.9991], ["Ga", 0.5045, 0.4998, 0.9984], ["Ga", 0.675, 0.8351, 0.9981], ["Ga", 0.4973, 0.0009, 0.9993], ["Ga", 0.6659, 0.3314, 0.0005], ["Ga", 0.8352, 0.6656, 0.9994], ["Ga", 0.8327, 0.1657, 0.0029], ["N", 0.1657, 0.6636, 0.0138], ["N", 0.3302, 0.996, 0.0134], ["N", 0.1675, 0.1682, 0.0136], ["N", 0.3359, 0.4991, 0.0126], ["N", 0.5028, 0.8348, 0.0119], ["N", 0.497, 0.3289, 0.0129], ["N", 0.6697, 0.6669, 0.013], ["N", 0.836, 0.001, 0.0144], ["N", 0.6631, 0.1639, 0.0138], ["N", 0.8348, 0.4981, 0.0136], ["N", 0.9991, 0.833, 0.013], ["N", 0.0015, 0.3331, 0.0143], ["Ga", 0.165, 0.6662, 0.0546], ["Ga", 0.3331, 0.0002, 0.0537], ["Ga", 0.1666, 0.1665, 0.0536], ["Ga", 0.3339, 0.4979, 0.0539], ["Ga", 0.5028, 0.8358, 0.0537], ["Ga", 0.4991, 0.3324, 0.0532], ["Ga", 0.6675, 0.667, 0.0532], ["Ga", 0.8341, 0.9998, 0.054], ["Ga", 0.6659, 0.1667, 0.054], ["Ga", 0.8333, 0.4999, 0.0537], ["Ga", 0.999, 0.8335, 0.0535], ["Ga", 0.0006, 0.3336, 0.0542], ["N", 0.0, 0.5, 0.0672], ["N", 0.1667, 0.8333, 0.0672], ["N", 0.0, 0.0, 0.0672], ["N", 0.1667, 0.3333, 0.0672], ["N", 0.3333, 0.6667, 0.0672], ["N", 0.3333, 0.1667, 0.0672], ["N", 0.5, 0.5, 0.0672], ["N", 0.6667, 0.8333, 0.0672], ["N", 0.5, 0.0, 0.0672], ["N", 0.6667, 0.3333, 0.0672], ["N", 0.8333, 0.6667, 0.0672], ["N", 0.8333, 0.1667, 0.0672], ["Ga", 0.0, 0.5, 0.1078], ["Ga", 0.1667, 0.8333, 0.1078], ["Ga", 0.0, 0.0, 0.1078], ["Ga", 0.1667, 0.3333, 0.1078], ["Ga", 0.3333, 0.6667, 0.1078], ["Ga", 0.3333, 0.1667, 0.1078], ["Ga", 0.5, 0.5, 0.1078], ["Ga", 0.6667, 0.8333, 0.1078], ["Ga", 0.5, 0.0, 0.1078], ["Ga", 0.6667, 0.3333, 0.1078], ["Ga", 0.8333, 0.6667, 0.1078], ["Ga", 0.8333, 0.1667, 0.1078], ["N", 0.1667, 0.6667, 0.121], ["N", 0.3333, 1.0, 0.121], ["N", 0.1667, 0.1667, 0.121], ["N", 0.3333, 0.5, 0.121], ["N", 0.5, 0.8333, 0.121], ["N", 0.5, 0.3333, 0.121], ["N", 0.6667, 0.6667, 0.121], ["N", 0.8333, 1.0, 0.121], ["N", 0.6667, 0.1667, 0.121], ["N", 0.8333, 0.5, 0.121], ["N", 0.0, 0.8333, 0.121], ["N", 1.0, 0.3333, 0.121], ["Ga", 0.1667, 0.6667, 0.1616], ["Ga", 0.3333, 1.0, 0.1616], ["Ga", 0.1667, 0.1667, 0.1616], ["Ga", 0.3333, 0.5, 0.1616], ["Ga", 0.5, 0.8333, 0.1616], ["Ga", 0.5, 0.3333, 0.1616], ["Ga", 0.6667, 0.6667, 0.1616], ["Ga", 0.8333, 1.0, 0.1616], ["Ga", 0.6667, 0.1667, 0.1616], ["Ga", 0.8333, 0.5, 0.1616], ["Ga", 0.0, 0.8333, 0.1616], ["Ga", 1.0, 0.3333, 0.1616], ["N", 0.0, 0.5, 0.1749], ["N", 0.1667, 0.8333, 0.1749], ["N", 0.0, 0.0, 0.1749], ["N", 0.1667, 0.3333, 0.1749], ["N", 0.3333, 0.6667, 0.1749], ["N", 0.3333, 0.1667, 0.1749], ["N", 0.5, 0.5, 0.1749], ["N", 0.6667, 0.8333, 0.1749], ["N", 0.5, 0.0, 0.1749], ["N", 0.6667, 0.3333, 0.1749], ["N", 0.8333, 0.6667, 0.1749], ["N", 0.8333, 0.1667, 0.1749], ["Ga", 0.0, 0.5, 0.2155], ["Ga", 0.1667, 0.8333, 0.2155], ["Ga", 0.0, 0.0, 0.2155], ["Ga", 0.1667, 0.3333, 0.2155], ["Ga", 0.3333, 0.6667, 0.2155], ["Ga", 0.3333, 0.1667, 0.2155], ["Ga", 0.5, 0.5, 0.2155], ["Ga", 0.6667, 0.8333, 0.2155], ["Ga", 0.5, 0.0, 0.2155], ["Ga", 0.6667, 0.3333, 0.2155], ["Ga", 0.8333, 0.6667, 0.2155], ["Ga", 0.8333, 0.1667, 0.2155], ["N", 0.1667, 0.6667, 0.2288], ["N", 0.3333, 1.0, 0.2288], ["N", 0.1667, 0.1667, 0.2288], ["N", 0.3333, 0.5, 0.2288], ["N", 0.5, 0.8333, 0.2288], ["N", 0.5, 0.3333, 0.2288], ["N", 0.6667, 0.6667, 0.2288], ["N", 0.8333, 1.0, 0.2288], ["N", 0.6667, 0.1667, 0.2288], ["N", 0.8333, 0.5, 0.2288], ["N", 0.0, 0.8333, 0.2288], ["N", 1.0, 0.3333, 0.2288], ["H", 0.3333, 1.0, 0.2499], ["H", 0.1667, 0.1667, 0.2499], ["H", 0.3333, 0.5, 0.2499], ["H", 0.5, 0.8333, 0.2499], ["H", 0.6667, 0.6667, 0.2499], ["H", 0.6667, 0.1667, 0.2499], ["H", 0.8333, 0.5, 0.2499], ["H", 0.0, 0.8333, 0.2499], ["H", 1.0, 0.3333, 0.2499], ["O", 0.7066, 0.5936, 0.8532], ["O", 0.1519, 0.3298, 0.9618], ["O", 0.7984, 0.9423, 0.7645], ["O", 0.2815, 0.1201, 0.9622], ["O", 0.4843, 0.7581, 0.7655], ["O", 0.3178, 0.4658, 0.6642], ["O", 0.7935, 0.1117, 0.8146], ["Ga", 0.6831, 0.6086, 0.6425], ["Ga", 0.6491, 0.0871, 0.8424], ["O", 0.4757, 0.288, 0.6656], ["Ga", 0.6098, 0.6336, 0.8264], ["O", 0.7991, 0.1957, 0.721], ["Ga", 0.6613, 0.8947, 0.8947], ["O", 0.9161, 0.5215, 0.8525], ["O", 0.316, 0.9679, 0.6694], ["O", 0.7021, 0.3535, 0.6192], ["Ga", 0.3238, 0.3339, 0.8831], ["O", 0.4351, 0.784, 0.669], ["O", 0.3546, 0.634, 0.7202], ["Ga", 0.3534, 0.9427, 0.826], ["Ga", 0.5567, 0.1022, 0.7375], ["Ga", 0.2747, 0.4515, 0.8242], ["Ga", 0.3247, 0.0153, 0.633], ["Ga", 0.8327, 0.9804, 0.8363], ["O", 0.6553, 0.8688, 0.618], ["O", 0.8444, 0.672, 0.6201], ["O", 0.536, 0.5121, 0.7473], ["Ga", 0.2075, 0.5077, 0.6371], ["O", 0.28, 0.0293, 0.8064], ["O", 0.2311, 0.0469, 0.7195], ["O", 0.8533, 0.4242, 0.7981], ["O", 0.792, 0.3204, 0.6696], ["O", 0.5123, 0.9309, 0.7203], ["O", 0.2234, 0.1768, 0.6721], ["Ga", 0.4896, 0.8354, 0.6332], ["Ga", 0.303, 0.9802, 0.9463], ["Ga", 0.1483, 0.1759, 0.9408], ["Ga", 0.4713, 0.4021, 0.7783], ["Ga", 0.0443, 0.5012, 0.7868], ["O", 0.9125, 0.6997, 0.808], ["O", 0.4819, 0.0239, 0.9613], ["O", 0.9844, 0.1681, 0.9239], ["Zr", 0.0614, 0.8883, 0.812], ["O", 0.1397, 0.5124, 0.819], ["O", 0.3118, 0.3885, 0.7936], ["Ga", 0.8043, 0.1717, 0.6844], ["Ga", 0.8405, 0.0177, 0.9452], ["O", 0.6947, 0.5002, 0.9098], ["Ga", 0.09, 0.1813, 0.6922], ["O", 0.5784, 0.2154, 0.9059], ["O", 0.1594, 0.8074, 0.9625], ["O", 0.2082, 0.3527, 0.6197], ["O", 0.941, 0.1377, 0.6691], ["Ga", 0.3427, 0.848, 0.8874], ["Ga", 0.7982, 0.7386, 0.6931], ["Ga", 0.8177, 0.9975, 0.6413], ["O", 0.6588, 0.1142, 0.7691], ["O", 0.5462, 0.2093, 0.7085], ["O", 0.0015, 0.0191, 0.9617], ["O", 0.233, 0.4095, 0.8619], ["Zr", 0.8264, 0.4441, 0.8909], ["O", 0.6701, 0.3345, 0.9621], ["O", 0.3323, 0.173, 0.6194], ["O", 0.0887, 0.967, 0.7711], ["Ga", 0.2891, 0.0709, 0.7676], ["O", 0.7594, 0.7924, 0.6585], ["Ga", 0.0113, 0.6477, 0.9451], ["O", 0.3389, 0.6713, 0.6179], ["O", 0.6719, 0.2558, 0.8529], ["O", 0.6807, 0.0032, 0.6674], ["Ga", 0.9466, 0.9487, 0.7484], ["O", 0.6498, 0.7612, 0.7103], ["Ga", 0.246, 0.5119, 0.6938], ["O", 0.5269, 0.5044, 0.9616], ["O", 0.9967, 0.9926, 0.8343], ["Ga", 0.3443, 0.3263, 0.6451], ["Ga", 0.3607, 0.1416, 0.6915], ["Ga", 0.4987, 0.1955, 0.8717], ["O", 0.8291, 0.1791, 0.9649], ["O", 0.8328, 0.1648, 0.6203], ["O", 0.8554, 0.326, 0.9183], ["O", 0.0087, 0.107, 0.7267], ["O", 0.4731, 0.7904, 0.89], ["O", 0.0011, 0.8155, 0.6742], ["Ga", 0.6509, 0.6141, 0.8887], ["Ga", 0.2682, 0.7799, 0.6773], ["O", 0.7484, 0.7966, 0.8968], ["Ga", 0.1007, 0.8727, 0.7073], ["O", 0.442, 0.2378, 0.7639], ["O", 0.428, 0.0026, 0.8619], ["O", 0.0221, 0.4966, 0.9617], ["O", 0.981, 0.6063, 0.9088], ["Ga", 0.8074, 0.245, 0.7888], ["O", 0.4591, 0.9755, 0.6186], ["O", 0.2321, 0.6637, 0.8735], ["O", 0.2639, 0.2196, 0.912], ["O", 0.6947, 0.0205, 0.9217], ["O", 0.281, 0.9224, 0.9117], ["O", 0.8487, 0.6362, 0.9614], ["O", 0.1668, 0.5888, 0.669], ["O", 0.519, 0.9561, 0.8164], ["O", 0.705, 0.8593, 0.9619], ["Ga", 0.7914, 0.5267, 0.8223], ["O", 0.1533, 0.6533, 0.767], ["O", 0.4591, 0.5279, 0.8926], ["O", 0.6971, 0.8243, 0.8165], ["O", 0.5191, 0.4991, 0.6233], ["O", 0.1721, 0.7962, 0.8321], ["O", 0.7148, 0.5491, 0.6778], ["O", 0.9812, 0.3228, 0.7699], ["Ga", 0.5182, 0.6535, 0.7381], ["Zr", 0.3177, 0.7745, 0.7452], ["Ga", 0.6478, 0.3545, 0.6813], ["Ga", 0.9853, 0.8363, 0.6372], ["Ga", 0.9887, 0.3205, 0.9435], ["Ga", 0.5843, 0.8687, 0.694], ["O", 0.1926, 0.7708, 0.7116], ["O", 0.7327, 0.0083, 0.8634], ["Ga", 0.3714, 0.6078, 0.8727], ["Ga", 0.6706, 0.4943, 0.9477], ["O", 0.4408, 0.619, 0.8357], ["O", 0.9595, 0.9765, 0.621], ["Zr", 0.6398, 0.9203, 0.7857], ["O", 0.0227, 0.4717, 0.6204], ["O", 0.3765, 0.97, 0.7565], ["O", 0.9231, 0.8084, 0.7236], ["O", 0.4108, 0.2786, 0.8588], ["Ga", 0.1051, 0.6165, 0.8456], ["Ga", 0.9709, 0.25, 0.7357], ["O", 0.6203, 0.5009, 0.8044], ["Ga", 0.8434, 0.3336, 0.6325], ["O", 0.1535, 0.8648, 0.6197], ["O", 0.1076, 0.3484, 0.7082], ["Zr", 0.6583, 0.1695, 0.9366]]}, "definitions": "The barrier for holes is the channel's valence edge less the insulator's, and that for electrons is the insulator's conduction edge less the channel's. By our own rule, the glass's valence edge passes over one filled level for every 20 anions, which in oxides usually puts it 0.2 to 0.7 eV under the highest, and with nitrogen can put it further. Its conduction edge passes over up to as many empty levels that are spread over fewer than ten atoms.", "run_times": ["r²SCAN and HSE06 on the channel's crystal (4 atoms): 11 s on 16 vCPUs (Intel Xeon).", "melt, quench and vibrations of the glass with PET-MAD, 6 runs (120 atoms): 2,066 to 2,532 s each on 4 vCPUs (AMD EPYC).", "r²SCAN relaxation of the glass in the DFT code, 6 runs (120 atoms): 149 to 357 s each on 16 vCPUs (AMD EPYC, Intel Xeon).", "levels of the glass in the DFT code, once with HSE06 and twice with dielectric-dependent PBE0, 6 runs (120 atoms): 392 to 522 s each on 16 vCPUs (AMD EPYC).", "melt and quench of the insulator on the channel with PET-MAD, 10 runs (302 atoms): 672 to 1,712 s each on 16 vCPUs (AMD EPYC, Intel Xeon).", "r²SCAN relaxation of the stack in the DFT code, 10 runs (392 atoms): 501 to 962 s each on 16 vCPUs (Intel Xeon)."]}